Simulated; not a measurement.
{"formula": "BaV6O11", "space_group": "Cmcm", "property": "pair of antisites", "of": {"defect": "Ba and V on each other's sites", "charge": 0}, "method": {"name": "r²SCAN+U (U = 1 eV on V) supercell, relaxed in a fixed cell", "program": "dft", "known_error": "It wasn't checked against measurement; in our tests larger cells changed it by up to 0.52 eV, and may change it by more where the two atoms aren't neighbours or leave their sites."}, "notes": ["Only the neutral defect was calculated, though in a crystal with a gap a charged one may cost less.", "An element's sites are numbered in the order in which the structure lists them.", "The remaining notes are on the crystal's structure and ground state.", "In our tests on oxides, the gap in r²SCAN with a U missed measured ones by 0.5 eV on average, and was about as often too wide as too narrow.", "r²SCAN+U can choose the wrong magnetic order, or give one to a crystal that really has none.", "With a U, an order of the d orbitals can distort a crystal far more than it really does."], "values": {"energy_to_exchange_two_nearby_atoms_eV": null}, "structure": {"cell": {"a": 5.801, "b": 10.159, "c": 13.315}, "sites": [["Ba", "4c", 0, 0.1692, 0.25], ["V", "4a", 0, 0, 0], ["V", "4c", 0, 0.834, 0.25], ["V", "8d", 0.25, 0.25, 0], ["V", "8f", 0, 0.4965, 0.6469], ["O", "4c", 0, 0.6529, 0.25], ["O", "8f", 0, 0.1716, 0.5847], ["O", "8f", 0, 0.3262, 0.0765], ["O", "8g", 0.2212, 0.4279, 0.25], ["O", "16h", 0.2429, 0.0885, 0.0783]], "relaxed_in": "r²SCAN+U (U = 1 eV on V)", "starting_structure": "a calculated one from the Materials Project"}, "ground_state": {"method": "r²SCAN+U", "program": "dft", "energy_above_hull_meV_per_atom": 10, "magnetic_order": "ferromagnetic"}, "notes_on_the_results": {"notes": ["Its energy isn't settled. With both atoms back on their own sites, the supercell doesn't return to the crystal's state, but stays 0.32 eV above it. It changes the moments of atoms over 5.1 Å away by up to 0.6 μB, so the supercell has left the crystal's magnetic state. It changes how the orbitals are filled over 5.1 Å away, so the supercell has left the crystal's state. In a supercell of 108 atoms that repeats every 10.1 Å, the calculation gave 5.21 eV for the exchange of Ba–V2 (3.35 Å). Relaxed again without the swap, the supercell stays 0.32 eV above the undistorted crystal, so the swap is set against the undistorted one, with only 0.05 eV taken off for that. The cell's net moment changed by −6.00 μB. A lone swap's energy in this crystal may be very different, so nothing here counts as a value. A learned potential (PET-OMat) gave DFT its first guess.", "The remaining notes are on the crystal's structure and ground state.", "The crystal's relaxation began in space group P6_3/mmc with 36 atoms in the primitive cell, and didn't keep that symmetry."]}, "run_times": {"this_property": ["The learned potential PET-OMat, relaxations of a supercell with an antisite pair (108 atoms, 6 defect positions): 2.1 min on 16 vCPUs (Intel Xeon).", "r²SCAN+U relaxation in a fixed cell, 8 runs (108 atoms, 16 k-points, spin-polarised): from 8.9 min (8 steps) to 72 min (44 steps) on 16 vCPUs (AMD EPYC), summing to 3.5 h.", "r²SCAN+U single point, 13 runs (spin-polarised): from 21 s (36 atoms, 48 k-points) to 16 min (108 atoms, 45 k-points) on 16 vCPUs (AMD EPYC), summing to 76 min.", "Together these used 77 vCPU-hours.", "Its runs, timed or not, include those on the perfect crystal."]}}